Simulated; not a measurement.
{"formula": "MnCoRh6", "space_group": "P4/mmm", "property": "magnetic ground state among collinear orders", "method": {"name": "r²SCAN", "program": "dft", "known_error": "On metals of V to Ni other than oxides and halides in our tests, it told rightly whether a magnet has a net moment or is an antiferromagnet in 82 of 96, made strong magnets' net moments 14% too large on average, and gave moments to 13 of 22 that have no magnetic order. Its competing phases and elements may have used any of our builds. Put on one zero, their energies agreed within 0.13 meV per atom in nine of ten, but about one magnetic run in fifty ended in another state."}, "notes": ["The moments are spins alone, and a site's is that within a sphere whose radius is about 0.4 of its atom's shortest bond.", "A label such as Rh1 counts that element's sites, in the structure's order.", "r²SCAN puts the magnetic metals Cr, Fe and Co too low in energy beside many of their compounds, so one that has been made can seem unstable, most of all where that element is among its competing phases.", "Plain r²SCAN's moments in the antiferromagnetic metals that we tested were about right where the measured ones are large, but 1 to 2 μB too high where those are about 2 μB or less. Plain r²SCAN also gives moments, small or large, to many metals that have no magnetic order."], "caution": "Some of these results are doubtful; see the notes after them.", "values": {"magnetic_order": "antiferromagnetic", "kind_of_order_is_decided_in_this_method": true, "net_moment_μB_per_formula_unit": 0.0, "site_moments_μB": {"Mn": [3.7, -3.7], "Co": [2.24, -2.24], "Rh1": [0.21, -0.21]}, "list_of_orders": [{"order": "the ground state's order (spins opposed in none of the Co–Mn pairs at 3.78 Å, all of the Mn–Mn pairs at 3.79 Å and all of the Co–Co pairs at 3.79 Å)", "energy_meV_per_magnetic_atom": -96}, {"order": "Co opposed to Mn (spins opposed in all of the Co–Mn pairs at 3.78 Å, none of the Mn–Mn pairs at 3.79 Å and none of the Co–Co pairs at 3.79 Å)", "energy_meV_per_magnetic_atom": -83}, {"order": "spins opposed in half of the Co–Mn pairs at 3.78 Å, none of the Mn–Mn pairs at 3.79 Å and none of the Co–Co pairs at 3.79 Å", "energy_meV_per_magnetic_atom": -45}, {"order": "parallel spins", "energy_meV_per_magnetic_atom": 0}]}, "structure": {"cell": {"a": 5.337, "c": 3.772}, "sites": [["Mn", "1a", 0, 0, 0], ["Co", "1c", 0.5, 0.5, 0], ["Rh", "2f", 0, 0.5, 0], ["Rh", "4k", 0.253, 0.253, 0.5]], "relaxed_in": "r²SCAN", "starting_structure": "a calculated one from the Alexandria database"}, "ground_state": {"method": "r²SCAN", "program": "dft", "energy_above_hull_meV_per_atom": 29}, "notes_on_the_results": {"notes": ["By their coarse meshes of k-points, the list's energies can be several meV off.", "Spins are opposed in all of the Co–Co pairs at 3.77 Å and in all of the Mn–Mn pairs at 3.77 Å. The spins form alternating (001) layers, 3.8 Å apart.", "This is the lowest state found from ten collinear starts. The list's distances and energies, per Mn or Co atom, are from rougher runs with fewer k-points, on the structure relaxed from parallel spins. With the two compared states relaxed and with the full k-points, this state lies 101 meV per Mn or Co atom below parallel spins. The list leaves out further states, from −38 up."]}}